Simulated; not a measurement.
{"formula": "Rb3PuCl7", "space_group": "Cm", "property": "refractive index and optical absorption", "method": {"name": "r²SCAN+rVV10 by independent particles, moved to HSE06's gap, without excitons, local fields, phonons or spin–orbit coupling", "program": "dft", "known_error": "We have no test on magnets, and in our tests on 54 other crystals with direct gaps over 1.2 eV, it missed the refractive index measured below the gap by 3% on average."}, "notes": ["Spin–orbit coupling, which is left out, splits a partly filled f shell, and may change the gap and this spectrum markedly.", "The onsets share the error of HSE06's gap. We have no test on such magnets, and in our tests on four magnetic dioxides of actinides HSE06 missed the measured gap by 0.3 eV on average.", "Coordinates of k are in the reciprocal axes of the conventional cell.", "The remaining notes are on the crystal's structure and ground state.", "A partly filled 5f shell has several states in r²SCAN, and a calculation can end in one that is up to 0.1 eV per atom above the lowest, with another gap and another ranking of the magnetic orders.", "r²SCAN puts the filled 5f levels of plutonium too high and the empty ones too low, so the real gap may be much wider than r²SCAN's, as it was by 1.5 to 2 eV in our tests of three dioxides.", "r²SCAN+rVV10 can choose the wrong magnetic order, or give one to a crystal that really has none."], "caution": "Some of these results are doubtful; see the notes after them.", "values": {"refractive_index_at_long_wavelengths": 1.72, "electronic_permittivity": 2.95, "refractive_index_at_589_nm": 1.84, "refractive_index_at_589_nm_by_polarisation": {"at 8° from a": 1.74, "along b": 1.84, "nearly perpendicular to the ab plane": 1.94}, "birefringence_at_long_wavelengths": 0.057, "birefringence_at_589_nm": 0.198, "abbe_number": null, "onset_of_direct_absorption_at_1_per_μm_eV": 2.2, "onset_above_band_gap_eV": 0.23, "onset_of_direct_absorption_at_10_per_μm_eV": 4.41, "direct_absorption_at_589_nm_per_μm": 0.55, "efficiency_of_an_ideal_solar_cell_0.5_μm_thick_by_direct_absorption_percent": 17.3}, "structure": {"cell": {"a": 10.941, "b": 9.919, "c": 8.461, "beta": 127.79}, "sites": [["Rb", "2a", 0, 0, 0], ["Rb", "4b", 0.0129, 0.2781, 0.5934], ["Pu", "2a", 0.5575, 0, 0.1433], ["Cl", "2a", 0.3708, 0, 0.2424], ["Cl", "2a", 0.7035, 0, 0.9851], ["Cl", "2a", 0.8474, 0, 0.5163], ["Cl", "4b", 0.1198, 0.2503, 0.3086], ["Cl", "4b", 0.3732, 0.1719, 0.8409]], "relaxed_in": "r²SCAN+rVV10", "starting_structure": "a calculated one from the Alexandria database"}, "ground_state": {"method": "r²SCAN+rVV10", "program": "dft", "energy_above_hull_meV_per_atom": 58, "magnetic_order": "ferromagnetic", "kind_of_order_is_decided_in_this_method": false}, "notes_on_the_results": {"notes": ["Every transition is moved up by 1.06 eV, which makes the least direct gap 1.97 eV, as in HSE06. That is also its band gap.", "The transition across r²SCAN+rVV10's least direct gap, at the zone-boundary point k = (0, 1, 0), is forbidden or nearly so: its Kane energy 2|p|²/m is under 0.01 eV. No transition at that point up to 3.0 eV higher has a mean Kane energy of 1 eV.", "Some polarisation reaches 1 per μm at 2.11 eV, and at 2.64 eV all of them do, a spread of 0.53 eV. The first polarisation lies at 56° from c and the last at 18° from a, 89° apart.", "Up to 9 eV, the mean ε₂, smoothed by 0.1 eV, has peaks of 0.63 at 2.7 eV, 0.97 at 5.2 eV, 1.4 at 6.8 eV and 2.2 at 8.5 eV.", "Light of 589 nm lies above the direct gap, so the index there is the real part of a complex one, which we haven't tested and which can change fast with the wavelength. The mean index rises by 0.0513 from 656 to 486 nm, for an Abbe number of 16.4, which doesn't count, since the crystal absorbs at or near those wavelengths.", "Sunlight (AM1.5G) offers 15.3 mA/cm² above the band gap of 1.97 eV, of which a film 500 nm thick on a mirror, with no reflection at its front, absorbs 11.3. With only the radiative loss of a perfect absorber with that gap, a film's efficiency would be 17.3%. That is as uncertain as the absorption near the edge.", "The shift exceeds the gap that it corrects, so the strength of the absorption near the edge is uncertain. Where that absorption is strong, the index is uncertain too, even at long wavelengths. In a magnet one shift for all transitions is crude, and those within an ion's own shell, which colour many such crystals, are missing. With Pu, spin–orbit coupling could lower the edge by anything from almost nothing to about 1.2 eV, and no value from this spectrum is corrected for that. If p, d or f levels of Pu form a band edge, spin–orbit coupling mixes them, which can brighten a weak or forbidden transition, though not one that parity forbids, and can shrink the spread between polarisations. r²SCAN+rVV10 misplaces the f levels of Pu, so the transitions from or to them are unreliable.", "The remaining notes are on the crystal's structure and ground state.", "The ground state's moments on plutonium are the spins alone, without the orbital moments that spin–orbit coupling brings. The real moments on plutonium, and their order, may be quite different, or they may vanish.", "The magnetic order is undecided, since the lowest states are too close to rank with confidence."]}, "run_times": {"this_property": ["HSE06 single point with band energies, 2 runs (11 atoms, 3×3×3 k-mesh, bands at 7 k-points, spin-polarised): 5.3 to 5.8 min each on 16 vCPUs (AMD EPYC).", "PBEsol+U single point, 2 runs (11 atoms, 2×2×2 k-mesh, spin-polarised): 8 to 17 s each on 4 vCPUs (AMD EPYC).", "PBEsol+U search for the lowest filling of the orbitals (11 atoms, 2×2×2 k-mesh, spin-polarised, light settings): 27 s on 4 vCPUs (AMD EPYC).", "r²SCAN+rVV10 single point with independent-particle optics, 2 runs (11 atoms, 120 k-points, spin-polarised): 58 s (1 k-point for the optics, 31 empty bands) and 3.9 min (75 empty bands, k·p interpolation between the k-points) on 16 vCPUs (AMD EPYC).", "Together these used 4.3 vCPU-hours."]}}